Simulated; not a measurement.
{"formula": "Gd3InN", "space_group": "Pm-3m", "property": "electric field gradients and quadrupole couplings", "method": {"name": "r²SCAN", "program": "dft", "known_error": "In our tests on 74 crystals, none a known magnet or with a U, 83 quadrupole couplings lay typically 10% from the measured ones, but small ones can be far off, and in four salts with nearly degenerate d orbitals Fe's Mössbauer splittings were mostly 1.6 to 3 times too large."}, "notes": ["The gradients are for atoms at rest. Vzz is the tensor's principal value of largest size. A coupling is the size of eQVzz/h, for the isotope's tabulated quadrupole moment Q (Stone, IAEA, INDC(NDS)-0833, 2021).", "Spin–orbit coupling is left out, which can move the gradients at and beside Gd and In. In our tests it moved some heavy elements' by next to nothing, and Bi's in Bi₂Se₃ by over half.", "The gradient at Gd is less sure than the known error says: in our tests on three metals, Gd's was 0.4 to 1.6 times the measured one.", "The gradients are those of the magnetic state, whose order, uneven filling of the orbitals or slight distortion can give a site a gradient or an asymmetry that the structure's symmetry forbids. Where it makes a site's atoms differ, the largest is given. An NQR line leaves out the hyperfine field of that order, which would split it.", "The remaining notes are on the crystal's structure and ground state.", "r²SCAN can choose the wrong magnetic order in a metal."], "values": {"sites": {"Gd": {"Vzz_1e21_V_per_m2": -30.1, "asymmetry": 0.0, "Vzz_axis": "along ⟨100⟩ (towards a neighbouring N)", "isotope": "155Gd", "quadrupole_coupling_size_MHz": 923, "highest_NQR_line_MHz": 462}, "In": {"Vzz_1e21_V_per_m2": 0.0}, "N": {"Vzz_1e21_V_per_m2": 0.0}}}, "structure": {"cell": {"a": 4.876}, "sites": [["Gd", "3c", 0, 0.5, 0.5], ["In", "1a", 0, 0, 0], ["N", "1b", 0.5, 0.5, 0.5]], "relaxed_in": "r²SCAN", "starting_structure": "a measured one from the Crystallography Open Database"}, "ground_state": {"method": "r²SCAN", "program": "dft", "energy_above_hull_meV_per_atom": 0, "magnetic_order": "ferromagnetic"}, "notes_on_the_results": {"notes": ["Among the atoms of Gd, Vzz lies along 3 different directions."]}, "run_times": {"this_property": ["r²SCAN single point with electric field gradients, 2 runs (5 atoms, spin-polarised): 38 s (1,458 k-points) and 84 s (3,456 k-points) on 4 vCPUs (AMD EPYC)."]}}